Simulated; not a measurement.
{"formula": "Na2Se", "space_group": "Fm-3m", "property": "point defect", "of": {"defect": "Br on Se's site"}, "method": {"name": "r²SCAN+rVV10 supercell at one k-point, searched from several starting structures in PBEsol, corrected for its size, and set against HSE06's band edges", "program": "VASP 6.6.1, with our DFT code for the band edges and the permittivity, and pydefect 0.10.1 for the correction"}, "notes": ["Charges from +1 to −1 were calculated, in a supercell of 48 atoms whose images lie 11.7 Å apart. There, at one mean-value k-point, away from Γ, VASP relaxed nine defect structures with PBEsol, and then, with r²SCAN+rVV10, the best at each charge that the defect held. A relaxation stops, often at its first step in the second functional, once it is predicted to gain under 4 meV more in the first or 8 meV in the second, and that gain is counted. One that runs out of steps may have up to 50 meV left. The size correction (after Kumagai and Oba) uses a static permittivity of 6.3.", "The remaining notes are on the crystal's structure and ground state.", "The gap in r²SCAN+rVV10 is typically 20 to 30% too narrow, by our tests."], "caution": "Some of these results are doubtful; see the notes after them.", "values": {"host_band_gap_eV": 3.04, "stable_charges": [1, 0], "transition_levels": [{"charges": "+1/0", "above_valence_band_eV": 2.96, "below_conduction_band_eV": 0.09, "kind": "shallow donor"}], "formation_energy_with_fermi_level_at_valence_band_top_eV": {"+1": -2.25, "0": 0.71}, "formation_energy_with_fermi_level_in_mid_gap_eV": -0.72, "growth_for_these_energies": {"favours_the_defect": "most", "chemical_potentials_from_elements_at_0_K_eV": {"Br": -3.6, "Se": -3.76}, "in_equilibrium_with": ["elemental Na", "solid NaBr from the Materials Project"]}}, "structure": {"cell": {"a": 6.751}, "sites": [["Na", "8c", 0.25, 0.25, 0.25], ["Se", "4a", 0, 0, 0]], "relaxed_in": "r²SCAN+rVV10", "starting_structure": "a measured one from the Crystallography Open Database"}, "ground_state": {"method": "r²SCAN+rVV10", "program": "our DFT code", "energy_above_hull_meV_per_atom": 0, "magnetic_order": "none"}, "notes_on_the_results": {"notes": ["Aligned by the mean electrostatic potential, HSE06's valence-band top lies 0.33 eV below r²SCAN+rVV10's, and its conduction-band bottom 0.06 eV above r²SCAN+rVV10's, whose gap is 2.65 eV with the supercell's settings. Unless it is said below, a deep level stays put while those edges move, so its depth changes by that edge's shift.", "The level (+1/0) is shallow: no deeper state of its electron was found by a search that began in PBEsol, and a hydrogen-like model with a calculated band mass of 0.26 free-electron masses binds it by roughly 0.089 eV.", "At a charge of +1, it has 8 Na at 3.09 Å, where Se had 8 Na at 2.92 Å.", "At a charge of −1 the extra electrons spread widely from each of the search's usual starting structures that settled in PBEsol, whose conduction band lies too low. So three distorted starting structures were relaxed again at a k-point where that band lies 1.03 eV higher. None gave a settled structure with those electrons localised in the gap. A DX centre isn't ruled out.", "Br₂ is taken as no richer than at 1000 K and 1 bar, and all else is at 0 K. With the Fermi level less than 2.25 eV above the valence-band top its energy is below zero, so it would form until it had pushed the Fermi level back.", "Only the nearest neighbours are listed, so longer bonds may be left out. HSE06 often makes so wide a gap too narrow, by a few tenths of an eV or, in the widest, by over 2 eV, so levels may lie further from one edge or both than is given, and one just inside the true gap may be missed. The edges' error also passes into the formation energies of charged states, and of those with a shallow or localised carrier.", "The remaining notes are on the crystal's structure and ground state.", "Learned potentials relaxed some other structures of this formula and put them higher, and DFT didn't calculate them, so one may still be lower."], "on_the_method": {"known_error": "Twenty donors' levels were 0.15 eV from measured ones on average, but the seven deeper than 0.1 eV were 0.4 off and the worst 1.4; formation energies were 0.5 eV off for Schottky and Frenkel pairs, nearly all in halides, and a like calculation of neutral oxygen vacancies was 0.8 eV off."}}, "run_times": {"this_property": ["Our DFT code, r²SCAN single point, 2 runs (3 atoms): 4 s (5×5×5 k-mesh) and 5 s (8×8×8 k-mesh) on 4 vCPUs (AMD EPYC).", "Our DFT code, r²SCAN single point with band energies, 2 runs (3 atoms, 5×5×5 k-mesh): 5 s (bands at 9 k-points) and 6 s (bands at 47 k-points) on 4 vCPUs (AMD EPYC).", "Our DFT code, HSE06 single point with band energies (3 atoms, 5×5×5 k-mesh, bands at 1 k-point): 8 s on 16 vCPUs (AMD EPYC).", "Our DFT code, r²SCAN single point with band energies (3 atoms, 6×6×6 k-mesh, bands at 4 k-points): 6 s on 4 vCPUs (AMD EPYC).", "Our DFT code, r²SCAN DFPT Γ-point phonons, permittivity and Born charges with their ground state (3 atoms, 6×6×6 k-mesh, further k-points of its own for the field's response): 21 s on 4 vCPUs (AMD EPYC).", "pydefect, finite-size charge corrections, 8 runs: 2 s each on 4 vCPUs (AMD EPYC), summing to 16 s.", "Its runs, timed or not, include those on the perfect crystal, and any on an element, but not those behind its hull of competing phases."]}}